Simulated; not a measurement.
{"formula": "NbVPt4", "space_group": "Pmmm", "property": "relaxed structure and formation energy", "method": {"name": "r²SCAN", "program": "our DFT code", "known_error": "On magnetic metals in our tests, it missed measured formation enthalpies by 0.08 eV per atom and volumes by 2% on average. Its competing phases and elements may have used any of our builds. Put on one zero, their energies agreed within 0.13 meV per atom in nine of ten, but about one magnetic run in fifty ended in another state."}, "notes": ["A learned potential took the relaxation's first steps, and DFT finished it. No distortion of lower symmetry was looked for, except any that an order of spins or orbitals brings, so the crystal may be unstable against one.", "The values with spin–orbit coupling rest on a further run, with no atom moved and the spins started along c. All the others leave it out. In our tests on six compounds, our DFT code and VASP differed by 0.01 eV per atom on average in the coupling's effect on the formation energy.", "The hull is built from a list of measured and predicted phases of these elements, in the same method. Most of those were relaxed by a learned potential and then loosely by DFT, which in a few left the potential's cell as it was.", "In our tests the cohesive energies of 22 transition metals missed by 0.4 eV per atom on average, and a compound carries its elements' errors in proportion.", "The states at the Fermi level are averaged over about 0.1 eV.", "A label such as Pt1 counts that element's sites, in the structure's order.", "The formation energy is relative to bcc Nb, bcc V and fcc Pt.", "Our list of phases has no other structure of this formula, so none was compared.", "r²SCAN can give a metal moments that are too large, or that the real one lacks, and can choose the wrong order."], "values": {"formation_energy_eV_per_atom": -0.682, "energy_above_hull_meV_per_atom": 27, "cohesive_energy_eV_per_atom": 6.32, "band_gap_eV": 0.0, "states_at_fermi_level_per_eV_per_atom": 0.49, "unenhanced_sommerfeld_coefficient_mJ_per_K2_per_mol_of_atoms": 1.15, "density_g_per_cm3": 16.8, "volume_Å3_per_atom": 15.23, "magnetic_order": "antiferromagnetic", "kind_of_order_is_decided_in_this_method": true, "net_moment_μB_per_formula_unit": 0.0, "formation_energy_with_spin_orbit_eV_per_atom": -0.663, "band_gap_with_spin_orbit_eV": 0.0, "states_at_fermi_level_with_spin_orbit_per_eV_per_atom": 0.5, "dimensions_of_bonding": 3, "is_polar": false, "nearest_neighbours_Å": {"Pt–Pt": 2.69, "V–Pt": 2.75, "Nb–Nb": 2.77}, "neighbours": {"Nb": "2 Nb at 2.77 Å and 10 Pt (8 at 2.78 and 2 at 2.87 Å) [cuboctahedron]", "V": "10 Pt (8 at 2.75 and 2 at 2.80 Å) and 2 V at 2.77 Å [cuboctahedron]", "Pt1": "7 Pt (1 at 2.69, 2 at 2.77 and 4 at 2.80 Å), 4 V at 2.75 Å and 1 Nb at 2.87 Å [cuboctahedron]", "Pt2": "7 Pt (2 at 2.77, 4 at 2.80 and 1 at 2.84 Å), 4 Nb at 2.78 Å and 1 V at 2.80 Å [cuboctahedron]"}, "lowest_mixture_of_other_formulas": [{"formula": "NbPt3", "space_group": "Pmmn", "share_of_atoms": 0.667, "formation_energy_eV_per_atom": -0.724, "structure_is_from": "the Materials Project"}, {"formula": "VPt", "space_group": "Pmma", "share_of_atoms": 0.333, "formation_energy_eV_per_atom": -0.678, "structure_is_from": "the Materials Project"}], "energy_above_that_mixture_meV_per_atom": 27}, "structure": {"cell": {"a": 2.77, "b": 3.912, "c": 8.43}, "sites": [["Nb", "1a", 0, 0, 0], ["V", "1h", 0.5, 0.5, 0.5], ["Pt", "2q", 0, 0, 0.3402], ["Pt", "2t", 0.5, 0.5, 0.1682]], "relaxed_in": "r²SCAN", "before_relaxation": {"source": "a calculated one from the Open Quantum Materials Database", "space_group": "Pmmm", "cell": {"a": 2.776, "b": 3.889, "c": 8.456}, "sites": [["Nb", "1a", 0, 0, 0], ["V", "1h", 0.5, 0.5, 0.5], ["Pt", "2q", 0, 0, 0.3427], ["Pt", "2t", 0.5, 0.5, 0.169]]}}, "run_times": {"relaxation_and_ground_state": ["The learned potential PET-OMat, first guess at the structure, which DFT may not use (6 atoms): 9 s on 4 vCPUs (AMD EPYC).", "Our DFT code, r²SCAN single point, 26 runs: from 8 s (6 atoms, 324 k-points, light settings) to 45 s (6 atoms, 936 k-points, spin-polarised) on 4 vCPUs (AMD EPYC), summing to 9.1 min.", "Our DFT code, r²SCAN single point, 6 runs (spin-polarised): from 19 s (24 atoms, 108 k-points, light settings) to 65 s (24 atoms, 324 k-points) on 16 vCPUs (AMD EPYC), summing to 3.3 min.", "Our DFT code, r²SCAN relaxation, 10 runs (spin-polarised): from 11 s (6 atoms, 420 k-points, 5 steps) to 1.7 min (24 atoms, 324 k-points, 4 steps) on 16 vCPUs, summing to 5.6 min.", "Our DFT code, r²SCAN single point with band energies (12 atoms, 648 k-points, bands at 222 k-points, spin-polarised): 52 s on 16 vCPUs (AMD EPYC).", "Our DFT code, r²SCAN single point with density of states (12 atoms, 108 k-points, 864-point k-mesh for the density of states, spin-polarised): 19 s on 16 vCPUs (AMD EPYC).", "Our DFT code, r²SCAN+SOC single point with density of states (12 atoms, 108 k-points, 864-point k-mesh for the density of states): 57 s on 16 vCPUs (AMD EPYC).", "Together these used 3.6 vCPU-hours."]}}